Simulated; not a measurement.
{"formula": "ScAl2", "space_group": "P6_3/mmc", "property": "plasma frequency and Fermi velocity", "method": {"name": "r²SCAN", "program": "The DFT code and BoltzTraP2 26.3.1", "known_error": "In our tests on 28 metals, its plasma frequencies missed the measured ones by 13% in the median and were mostly too high, most of all in the magnets Fe and FeSn, at 1.7 and 2.6 times the measured."}, "notes": ["BoltzTraP2 interpolated the bands from 198 irreducible k-points. The sums over the Fermi surface are at 300 K, without spin–orbit coupling. The plasma frequency is Drude's, unscreened. All electrons are taken to have one mean free path λ, which isn't calculated. Correlations that make electrons heavier are left out."], "values": {"plasma_frequency_eV": 3.99, "rms_fermi_velocity_1e5_m_per_s": 4.56, "resistivity_times_mean_free_path_1e-16_ohm_m2": 15.1, "lowest_plasma_frequency_eV": 3.94, "highest_plasma_frequency_eV": 4.09, "resistivity_times_mean_free_path_along_best_axis_1e-16_ohm_m2": 14.8, "resistivity_times_mean_free_path_along_worst_axis_1e-16_ohm_m2": 15.9}, "structure": {"cell": {"a": 5.33, "c": 8.764}, "sites": [["Sc", "4f", "1/3", "2/3", 0.0673], ["Al", "2a", 0, 0, 0], ["Al", "6h", 0.8293, 0.6586, 0.25]], "relaxed_in": "r²SCAN", "starting_structure": "a calculated one from the Open Quantum Materials Database"}, "ground_state": {"method": "r²SCAN", "program": "dft", "energy_above_hull_meV_per_atom": 6, "magnetic_order": "none"}, "notes_on_the_results": {"notes": ["The plasma frequency is 3.94 eV in the ab plane and 4.09 along c, with a root mean square of 3.99. On their own k-mesh, these sums have 0.53 states per eV and atom at the Fermi level.", "The resistivity times λ is 14.8 × 10⁻¹⁶ Ω m² in the ab plane and 15.9 along c, with a harmonic mean of 15.1.", "The remaining notes are on the crystal's structure and ground state.", "The crystal lies 6 meV per atom above another structure of this formula, one from the Materials Project in space group Fd-3m."]}, "run_times": {"this_property": ["r²SCAN single point with band energies (12 atoms, 320 k-points, bands at 48 k-points): 16 s on 4 vCPUs (AMD EPYC).", "r²SCAN single point with band energies, 4 runs (12 atoms, 320 k-points): from 7 s (bands at 100 k-points) to 9 s (bands at 320 k-points) on 16 vCPUs (AMD EPYC), summing to 31 s.", "BoltzTraP2, band interpolation and Boltzmann transport, 3 runs (12 atoms, 7 bands): from 3 s (48 irreducible k-points) to 5 s (198 irreducible k-points) on 4 vCPUs (AMD EPYC), summing to 12 s.", "Together these used 10 vCPU-minutes."]}}